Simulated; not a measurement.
{"formula": "Ti5Pt4Zn", "space_group": "P4/mmm", "property": "relaxed structure and formation energy", "method": {"name": "r²SCAN", "program": "dft", "known_error": "On alloys and other crystals with few anions or none in our tests, it missed measured formation enthalpies by 0.05 eV per atom and volumes by 1.5% on average. Its competing phases and elements may have used any of our builds. Put on one zero, their energies agreed within 0.13 meV per atom in nine of ten, but about one magnetic run in fifty ended in another state."}, "notes": ["A learned potential took the relaxation's first steps, and DFT finished it. No distortion of lower symmetry was looked for, except any that an order of spins or orbitals brings, so the crystal may be unstable against one.", "The values with spin–orbit coupling rest on a further run, with no atom moved and the spins started along c. All the others leave it out.", "The hull is built from a list of measured and predicted phases of these elements, in the same method. Most of those were relaxed by a learned potential and then loosely by DFT, which in a few left the potential's cell as it was.", "In our tests the cohesive energies of 22 transition metals missed by 0.4 eV per atom on average, and a compound carries its elements' errors in proportion.", "The states at the Fermi level are averaged over about 0.1 eV.", "A label such as Ti1 counts that element's sites, in the structure's order.", "The formation energy is relative to ω-Ti (lower in r²SCAN than its usual form), fcc Pt and hcp Zn.", "Our list of phases has no other structure of this formula, so none was compared.", "r²SCAN can give a metal moments that are too large, or that the real one lacks, and can choose the wrong order."], "caution": "Some of these results are doubtful; see the notes after them.", "values": {"formation_energy_eV_per_atom": -0.838, "energy_above_hull_meV_per_atom": 46, "cohesive_energy_eV_per_atom": 5.6, "band_gap_eV": 0.0, "states_at_fermi_level_per_eV_per_atom": 0.54, "unenhanced_sommerfeld_coefficient_mJ_per_K2_per_mol_of_atoms": 1.28, "density_g_per_cm3": 11.71, "volume_Å3_per_atom": 15.39, "magnetic_order": "antiferromagnetic", "kind_of_order_is_decided_in_this_method": false, "net_moment_μB_per_formula_unit": 0.0, "formation_energy_with_spin_orbit_eV_per_atom": -0.831, "band_gap_with_spin_orbit_eV": 0.0, "states_at_fermi_level_with_spin_orbit_per_eV_per_atom": 0.56, "dimensions_of_bonding": 3, "is_polar": false, "nearest_neighbours_Å": {"Ti–Pt": 2.77, "Ti–Zn": 2.79}, "neighbours": {"Ti1": "8 Pt at 2.78 Å and 4 Ti at 2.82 Å [cuboctahedron]", "Ti2": "8 Pt at 2.78 Å and 4 Ti at 2.82 Å [cuboctahedron]", "Ti3": "4 Pt at 2.77 Å, 4 Zn at 2.79 Å and 4 Ti at 2.82 Å [cuboctahedron]", "Pt1": "8 Ti at 2.78 Å and 4 Pt at 2.82 Å [cuboctahedron]", "Pt2": "8 Ti (4 at 2.77 and 4 at 2.78 Å) and 4 Pt at 2.82 Å [cuboctahedron]", "Zn": "8 Ti at 2.79 Å and 4 Zn at 2.82 Å [cuboctahedron]"}, "shortest_distances_of_other_pairs_Å": {"Pt–Zn": 3.88}, "lowest_mixture_of_other_formulas": [{"formula": "Ti5Pt3", "space_group": "P-4m2", "share_of_atoms": 0.4, "formation_energy_eV_per_atom": -0.866, "structure_is_by_analogy": true}, {"formula": "TiPtZn", "space_group": "Cmcm", "share_of_atoms": 0.3, "formation_energy_eV_per_atom": -0.786, "structure_is_by_analogy": true}, {"formula": "TiPt", "space_group": "P2_1/m", "share_of_atoms": 0.3, "formation_energy_eV_per_atom": -1.005, "structure_is_by_analogy": true}], "energy_above_that_mixture_meV_per_atom": 46}, "structure": {"cell": {"a": 2.819, "c": 19.363}, "sites": [["Ti", "1a", 0, 0, 0], ["Ti", "2g", 0, 0, 0.2001], ["Ti", "2g", 0, 0, 0.3992], ["Pt", "2h", 0.5, 0.5, 0.0998], ["Pt", "2h", 0.5, 0.5, 0.2998], ["Zn", "1d", 0.5, 0.5, 0.5]], "relaxed_in": "r²SCAN", "before_relaxation": {"source": "a calculated one from the Alexandria database", "space_group": "P4/mmm", "cell": {"a": 2.838, "c": 19.397}, "sites": [["Ti", "1a", 0, 0, 0], ["Ti", "2g", 0, 0, 0.1998], ["Ti", "2g", 0, 0, 0.3988], ["Pt", "2h", 0.5, 0.5, 0.0999], ["Pt", "2h", 0.5, 0.5, 0.2997], ["Zn", "1d", 0.5, 0.5, 0.5]]}}, "notes_on_the_results": {"notes": ["The magnetic order is undecided, since the lowest states are too close to rank with confidence."]}, "run_times": {"relaxation_and_ground_state": ["The learned potential PET-MAD, first guess at the structure, which DFT may not use (10 atoms): 14 s on 4 vCPUs (AMD EPYC).", "r²SCAN single point, 14 runs (10 atoms): from 15 s (64 k-points, spin-polarised) to 41 s (288 k-points, spin-polarised, light settings) on 4 vCPUs (Intel Xeon), summing to 6.7 min.", "r²SCAN single point, 16 runs (spin-polarised): from 11 s (20 atoms, 196 k-points, light settings) to 25 s (20 atoms, 162 k-points, light settings) on 16 vCPUs (AMD EPYC), summing to 4.6 min.", "r²SCAN relaxation, 4 runs (spin-polarised): from 13 s (10 atoms, 242 k-points, 4 steps) to 49 s (20 atoms, 338 k-points, 4 steps) on 16 vCPUs (AMD EPYC), summing to 90 s.", "r²SCAN single point, 8 runs (20 atoms, spin-polarised, light settings): from 73 s (144 k-points) to 2.4 min (169 k-points) on 16 vCPUs (AMD EPYC), summing to 14 min.", "r²SCAN single point with band energies (20 atoms, 338 k-points, bands at 115 k-points, spin-polarised): 65 s on 16 vCPUs (AMD EPYC).", "r²SCAN single point with density of states (20 atoms, 100 k-points, 800-point k-mesh for the density of states, spin-polarised): 33 s on 16 vCPUs (AMD EPYC).", "r²SCAN+SOC single point with density of states (20 atoms, 100 k-points, 800-point k-mesh for the density of states): 1.8 min on 16 vCPUs (AMD EPYC).", "Together these used 6.6 vCPU-hours."]}}